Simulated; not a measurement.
{"formula": "Ba2YCu2InO7", "space_group": "P4/mmm", "property": "infrared spectrum", "method": {"name": "r²SCAN, from the harmonic vibrations at Γ and the Born charges, with those charges from Berry phases, and with the electronic permittivity in HSE06", "program": "dft", "known_error": "In our tests of r²SCAN on 200 measured infrared and Raman lines of 41 crystals, half of the frequencies were within 1.6% and nine in ten within 7%, soft ones worst, but no intensity was compared with a measurement; none of those tests was on a magnet."}, "notes": ["In our tests HSE06's electronic permittivity was 5% below the measured one in MnO, and 7 to 25% below PBEsol+U's in four oxides.", "By symmetry, the optical modes are 4A1g + B1g + 5Eg, seen in Raman spectra alone; 6A2u + 7Eu, seen in infrared spectra alone; and B2u, seen in neither.", "Only a few kinds of bond are examined in naming a mode's motion, so it may also stretch others.", "The lines are at their harmonic, transverse frequencies, and a negative one is imaginary. Stability away from Γ wasn't calculated. Intensities are areas, averaged over directions and for a mole of the formula as it's written. A relative one has the largest as 100, and is null where symmetry forbids the line. Brackets give the direction of the field that is absorbed. Only the main shares of the kinetic energy are given.", "The remaining notes are on the crystal's structure and ground state.", "r²SCAN binds monovalent Cu in oxides too weakly against divalent Cu and the metal, by about 0.1 eV for each Cu atom in our test against measurement. So it makes Cu₂O unstable against CuO and Cu, though the real one is stable.", "r²SCAN can choose the wrong magnetic order, or give one to a crystal that really has none."], "caution": "Some of these results are doubtful; see the notes after them.", "structure": {"cell": {"a": 3.813, "c": 12.668}, "sites": [["Ba", "2g", 0, 0, 0.2931], ["Y", "1a", 0, 0, 0], ["Cu", "2h", 0.5, 0.5, 0.1255], ["In", "1d", 0.5, 0.5, 0.5], ["O", "1b", 0, 0, 0.5], ["O", "2h", 0.5, 0.5, 0.3414], ["O", "4i", 0, 0.5, 0.1133]], "relaxed_in": "r²SCAN", "starting_structure": "a calculated one from the Open Quantum Materials Database"}, "values": {"infrared_active_lines": 13, "strongest_line_cm-1": null, "as_calculated_for_the_unstable_structure": {"strongest_line_cm-1": 621, "its_intensity_km_per_mol": 2000, "total_intensity_km_per_mol": 8610, "highest_polar_longitudinal_frequency_cm-1": 682, "lines": [{"frequency_cm-1": -204, "symmetry": "Eu (⊥ c)", "relative_intensity": 76, "raman_active": false, "kinetic_energy": "O 73%, In 26%"}, {"frequency_cm-1": 67, "symmetry": "Eu (⊥ c)", "relative_intensity": 0, "raman_active": false, "kinetic_energy": "Y 26%, Cu 21%, In 21%"}, {"frequency_cm-1": 70, "symmetry": "Eg", "relative_intensity": null, "raman_active": true, "kinetic_energy": "Ba 88%"}, {"frequency_cm-1": 91, "symmetry": "A2u (∥ c)", "relative_intensity": 0, "raman_active": false, "kinetic_energy": "Cu 44%, In 20%"}, {"frequency_cm-1": 113, "symmetry": "Eu (⊥ c)", "relative_intensity": 11, "raman_active": false, "kinetic_energy": "Ba 46%, In 34%, O 16%"}, {"frequency_cm-1": 130, "symmetry": "A1g", "relative_intensity": null, "raman_active": true, "kinetic_energy": "Cu 95%"}, {"frequency_cm-1": 136, "symmetry": "Eg", "relative_intensity": null, "raman_active": true, "kinetic_energy": "Cu 69%, O 23%"}, {"frequency_cm-1": 146, "symmetry": "A1g", "relative_intensity": null, "raman_active": true, "kinetic_energy": "Ba 95%"}, {"frequency_cm-1": 163, "symmetry": "A2u (∥ c)", "relative_intensity": 15, "raman_active": false, "kinetic_energy": "Ba 43%, In 38%"}, {"frequency_cm-1": 186, "symmetry": "Eu (⊥ c)", "relative_intensity": 20, "raman_active": false, "kinetic_energy": "Y 58%, Cu 33%"}, {"frequency_cm-1": 186, "symmetry": "B2u", "relative_intensity": null, "raman_active": false, "kinetic_energy": "O 100%"}, {"frequency_cm-1": 201, "symmetry": "A2u (∥ c)", "relative_intensity": 4, "raman_active": false, "kinetic_energy": "Y 45%, Cu 33%, O 18%"}, {"frequency_cm-1": 241, "symmetry": "Eg", "relative_intensity": null, "raman_active": true, "kinetic_energy": "O 97%"}, {"frequency_cm-1": 260, "symmetry": "Eu (⊥ c)", "relative_intensity": 37, "raman_active": false, "kinetic_energy": "O 96%"}, {"frequency_cm-1": 329, "symmetry": "A2u (∥ c)", "relative_intensity": 66, "raman_active": false, "kinetic_energy": "O 68%, Y 25%"}, {"frequency_cm-1": 331, "symmetry": "B1g", "relative_intensity": null, "raman_active": true, "kinetic_energy": "O 100%"}, {"frequency_cm-1": 353, "symmetry": "Eu (⊥ c)", "relative_intensity": 74, "raman_active": false, "kinetic_energy": "O 85%"}, {"frequency_cm-1": 381, "symmetry": "Eg", "relative_intensity": null, "raman_active": true, "kinetic_energy": "O 89%"}, {"frequency_cm-1": 425, "symmetry": "A2u (∥ c)", "relative_intensity": 0, "raman_active": false, "kinetic_energy": "O 93%"}, {"frequency_cm-1": 434, "symmetry": "A1g", "relative_intensity": null, "raman_active": true, "kinetic_energy": "O 98%"}, {"frequency_cm-1": 549, "symmetry": "A1g", "relative_intensity": null, "raman_active": true, "kinetic_energy": "O 99%", "motion": "stretches In–O"}, {"frequency_cm-1": 601, "symmetry": "A2u (∥ c)", "relative_intensity": 25, "raman_active": false, "kinetic_energy": "O 79%, In 19%", "motion": "stretches In–O"}, {"frequency_cm-1": 614, "symmetry": "Eg", "relative_intensity": null, "raman_active": true, "kinetic_energy": "O 86%", "motion": "stretches Cu–O"}, {"frequency_cm-1": 621, "symmetry": "Eu (⊥ c)", "relative_intensity": 100, "raman_active": false, "kinetic_energy": "O 86%", "motion": "stretches Cu–O"}]}}, "ground_state": {"method": "r²SCAN", "program": "dft", "energy_above_hull_meV_per_atom": 56, "magnetic_order": "antiferromagnetic"}, "notes_on_the_results": {"notes": ["No line or strength counts as a value, since the structure is unstable.", "The Born charges, as means over directions and each element's atoms, are 2.73 for Ba, 3.85 for Y, 1.89 for Cu, 3.19 for In and −2.33 for O. A line's dipole needn't follow from the mean Born charges, since their principal values run from 0.83 to 2.42 for Cu and from −3.00 to −1.79 for O.", "An imaginary frequency means that in r²SCAN the crystal would distort along that vibration. Moving the atoms along the vibration at 204i cm⁻¹ would lower the space group to Amm2 or Pmm2, or further, depending on how its components are combined.", "The remaining notes are on the crystal's structure and ground state.", "Without a U, the gap in r²SCAN of a compound with moments on an open d shell can be several times too narrow."]}, "run_times": {"this_property": ["r²SCAN finite-difference Γ-point phonons with their ground state (26 atoms, 64 k-points, spin-polarised): 24 min on 16 vCPUs (Intel Xeon).", "r²SCAN single point with Berry-phase polarisation, 19 runs (26 atoms, 147 k-points, spin-polarised): 29 s to 2.6 min each on 16 vCPUs (Intel Xeon), summing to 22 min.", "HSE06 single point (26 atoms, 32 k-points, spin-polarised): 1.8 min on 16 vCPUs (Intel Xeon).", "HSE06 DFPT permittivity and Born charges with their ground state (26 atoms, 32 k-points, further k-points of its own for the field's response, spin-polarised): 12 min on 32 vCPUs (Intel Xeon).", "Together these used 19 vCPU-hours."]}}